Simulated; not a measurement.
{"formula": "RbCo5S8", "space_group": "C2/m", "property": "refractive index and optical absorption", "method": {"name": "r²SCAN by independent particles, moved to HSE06's gap, without excitons, local fields, phonons or spin–orbit coupling", "program": "dft"}, "notes": ["The onsets share the error of HSE06's gap. In our tests on eight compounds of Cr, Fe, Co or Ni without moments, HSE06's gap was always wider than the measured one, by 0.5 to 2.3 eV, about as much as it lay above plain r²SCAN's.", "Coordinates of k are in the reciprocal axes of the conventional cell."], "caution": "Some of these results are doubtful; see the notes after them.", "structure": {"cell": {"a": 17.281, "b": 3.34, "c": 8.25, "beta": 106.01}, "sites": [["Rb", "2a", 0, 0, 0], ["Co", "2d", 0, 0.5, 0.5], ["Co", "4i", 0.16, 0, 0.4779], ["Co", "4i", 0.2041, 0, 0.8271], ["S", "4i", 0.0773, 0, 0.6371], ["S", "4i", 0.2604, 0, 0.3449], ["S", "4i", 0.3232, 0, 0.018], ["S", "4i", 0.4126, 0, 0.6607]], "relaxed_in": "r²SCAN", "starting_structure": "a calculated one from the Alexandria database"}, "values": {"refractive_index_at_long_wavelengths": 3.69, "electronic_permittivity": 13.6, "refractive_index_at_589_nm": 4.62, "refractive_index_at_589_nm_by_polarisation": {"along b": 4.26, "along c": 4.71, "perpendicular to the bc plane": 4.98}, "birefringence_at_long_wavelengths": 0.389, "birefringence_at_589_nm": 0.719, "abbe_number": null, "onset_of_direct_absorption_at_1_per_μm_eV": 1.65, "onset_above_band_gap_eV": 0.38, "onset_of_direct_absorption_at_10_per_μm_eV": 1.71, "direct_absorption_at_589_nm_per_μm": 45, "efficiency_of_an_ideal_solar_cell_0.5_μm_thick_by_direct_absorption_percent": 21.3}, "ground_state": {"method": "r²SCAN", "program": "dft", "energy_above_hull_meV_per_atom": 15, "magnetic_order": "none"}, "notes_on_the_results": {"notes": ["The shift to HSE06's gap, of 0.82 eV, is probably set by d or f levels. It would then be false for the other transitions, and this spectrum far from the real one.", "Every transition is moved up by 0.82 eV, which makes the least direct gap 1.65 eV, as in HSE06. The band gap in HSE06 is 1.27 eV, and without phonons nothing is absorbed between the two.", "The transition across r²SCAN's least direct gap, at a point near k = (0.07, 0.2, 0.38), is weak: its Kane energy 2|p|²/m is 0.21 eV, as a mean over polarisations. No transition at that point up to 3.0 eV higher has a mean Kane energy of 1 eV. But absorption is strong just above that gap, so the transition across the least direct gap doesn't describe the edge.", "The polarisations' onsets lie close together: their spread, from where one reaches 1 per μm to where all do, is 0.07 eV.", "Up to 9 eV, the mean ε₂, smoothed by 0.1 eV, has a peak of 20 at 2.3 eV.", "Light of 589 nm lies above the direct gap, so the index there is the real part of a complex one, which we haven't tested and which can change fast with the wavelength. The mean index doesn't rise from 656 nm to 486, where it is 5.23 and 3.49, so it has no Abbe number.", "Sunlight (AM1.5G) offers 36.7 mA/cm² above the band gap of 1.27 eV, of which a film 500 nm thick on a mirror, with no reflection at its front, absorbs 24.1 by direct transitions. With only the radiative loss of a perfect absorber with that gap, a film's efficiency would be 21.3%. With so indirect a gap a real film also absorbs with a phonon's help, as silicon does, and could be far more efficient. That is as uncertain as the absorption near the edge.", "The shift exceeds the gap that it corrects, so the strength of the absorption near the edge is uncertain.", "If this gap lies between the filled and the empty d levels of Co, HSE06 may overstate it, since in pyrite it sets such levels over 1 eV farther apart than GW does (Zhang and Jiang, 2021, Front. Chem. 9, 747972). The onsets would then be too high, and the index too low.", "The remaining notes are on the crystal's structure and ground state.", "In r²SCAN, a gap as narrow as this crystal's is often half the real one, or less."], "on_the_method": {"known_error": "In our test on pyrite, in which so large a shift was set by d levels, this method put the edge of absorption over 1 eV too high."}}, "run_times": {"this_property": ["HSE06 single point with band energies (14 atoms, 80 k-points, bands at 8 k-points): 30 s on 16 vCPUs (AMD EPYC).", "r²SCAN single point with independent-particle optics (14 atoms, 192 k-points, 96-point k-mesh for the optics, 143 bands, k·p interpolation between the k-points): 25 s on 16 vCPUs (AMD EPYC).", "r²SCAN single point with independent-particle optics (14 atoms, 192 k-points, 1 k-point for the optics, 45 empty bands): 24 s on 16 vCPUs (Intel Xeon).", "Together these used 21 vCPU-minutes."]}}